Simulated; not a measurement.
{"formula": "FeCo14Ge", "space_group": "P4/mmm", "property": "plasma frequency and Fermi velocity", "method": {"name": "r²SCAN", "program": "The DFT code and BoltzTraP2 26.3.1", "known_error": "In our tests on 28 metals, its plasma frequencies missed the measured ones by 13% in the median and were mostly too high, most of all in the magnets Fe and FeSn, at 1.7 and 2.6 times the measured."}, "notes": ["BoltzTraP2 interpolated the bands from 1869 irreducible k-points. The sums over the Fermi surface are at 300 K, without spin–orbit coupling. The plasma frequency is Drude's, unscreened. All electrons are taken to have one mean free path λ, which isn't calculated. Correlations that make electrons heavier are left out.", "These are the figures of the magnetic order that is given, and can change much with that order.", "The remaining notes are on the crystal's structure and ground state.", "r²SCAN puts the magnetic metals Cr, Fe and Co too low in energy beside many of their compounds, so one that has been made can seem unstable, most of all where that element is among its competing phases.", "r²SCAN can give a metal moments that are too large, or that the real one lacks, and can choose the wrong order."], "structure": {"cell": {"a": 4.979, "c": 7.136}, "sites": [["Fe", "1a", 0, 0, 0], ["Co", "1b", 0, 0, 0.5], ["Co", "1d", 0.5, 0.5, 0.5], ["Co", "2e", 0, 0.5, 0.5], ["Co", "2f", 0, 0.5, 0], ["Co", "8r", 0.2486, 0.2486, 0.257], ["Ge", "1c", 0.5, 0.5, 0]], "relaxed_in": "r²SCAN", "starting_structure": "a calculated one from the Alexandria database"}, "values": {"plasma_frequency_eV": 4.62, "rms_fermi_velocity_1e5_m_per_s": 3.67, "resistivity_times_mean_free_path_1e-16_ohm_m2": 11.8, "lowest_plasma_frequency_eV": 4.56, "highest_plasma_frequency_eV": 4.73, "resistivity_times_mean_free_path_along_best_axis_1e-16_ohm_m2": 11.0, "resistivity_times_mean_free_path_along_worst_axis_1e-16_ohm_m2": 12.3, "spin_polarisation_of_current_percent": 66}, "ground_state": {"method": "r²SCAN", "program": "dft", "energy_above_hull_meV_per_atom": 67, "magnetic_order": "ferromagnetic"}, "notes_on_the_results": {"notes": ["The plasma frequency is 4.56 eV in the ab plane and 4.73 along c, with a root mean square of 4.62.", "The resistivity times λ is 12.3 × 10⁻¹⁶ Ω m² in the ab plane and 11.0 along c, with a harmonic mean of 11.8.", "The mean plasma frequency is 4.20 eV for the majority spin and 1.91 eV for the minority spin, which add in squares. In these sums the two spins have 0.13 and 0.54 states per eV and atom, with root-mean-square velocities of 7.56 and 1.69 × 10⁵ m/s. With one relaxation time, the current's spin polarisation is 66%, in favour of the majority spin."]}, "run_times": {"this_property": ["r²SCAN single point with band energies, 23 runs (16 atoms, 1,210 k-points, spin-polarised): from 49 s (bands at 50 k-points) to 85 s (bands at 234 k-points) on 16 vCPUs (AMD EPYC), summing to 27 min.", "BoltzTraP2, band interpolation and Boltzmann transport, 5 runs (16 atoms, 29 bands): from 14 s (50 irreducible k-points) to 51 s (1,869 irreducible k-points) on 4 vCPUs (AMD EPYC), summing to 2.6 min.", "Together these used 7.3 vCPU-hours."]}}